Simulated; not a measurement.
{"formula": "Ca2MgAu2", "space_group": "P4/mbm", "property": "relaxed structure and formation energy", "method": {"name": "r²SCAN", "program": "dft", "known_error": "On alloys and other crystals with few anions or none in our tests, it missed measured formation enthalpies by 0.05 eV per atom and volumes by 1.5% on average. Its competing phases and elements may have used any of our builds. Put on one zero, their energies agreed within 0.13 meV per atom in nine of ten, but about one magnetic run in fifty ended in another state."}, "notes": ["A learned potential took the relaxation's first steps, and DFT finished it. No distortion of lower symmetry was looked for, except any that an order of spins or orbitals brings, so the crystal may be unstable against one.", "The values with spin–orbit coupling rest on a further run, with no atom moved. All the others leave it out.", "The hull is built from a list of measured and predicted phases of these elements, in the same method. Most of those were relaxed by a learned potential and then loosely by DFT, which in a few left the potential's cell as it was.", "In our tests the cohesive energies of 22 transition metals missed by 0.4 eV per atom on average, and a compound carries its elements' errors in proportion.", "The states at the Fermi level are averaged over about 0.1 eV.", "The formation energy is relative to fcc Ca, hcp Mg and fcc Au.", "Our list of phases has no other structure of this formula, so none was compared."], "structure": {"cell": {"a": 7.673, "c": 4.159}, "sites": [["Ca", "4g", 0.1673, 0.6673, 0], ["Mg", "2b", 0, 0, 0.5], ["Au", "4h", 0.365, 0.865, 0.5]], "relaxed_in": "r²SCAN", "before_relaxation": {"source": "a calculated one from the Alexandria database", "space_group": "P4/mbm", "cell": {"a": 7.704, "c": 4.216}, "sites": [["Ca", "4g", 0.1665, 0.6665, 0], ["Mg", "2b", 0, 0, 0.5], ["Au", "4h", 0.3636, 0.8636, 0.5]]}}, "values": {"formation_energy_eV_per_atom": -0.713, "energy_above_hull_meV_per_atom": 39, "cohesive_energy_eV_per_atom": 3.26, "band_gap_eV": 0.0, "states_at_fermi_level_per_eV_per_atom": 0.52, "unenhanced_sommerfeld_coefficient_mJ_per_K2_per_mol_of_atoms": 1.22, "density_g_per_cm3": 6.76, "volume_Å3_per_atom": 24.49, "magnetic_order": "none", "formation_energy_with_spin_orbit_eV_per_atom": -0.72, "band_gap_with_spin_orbit_eV": 0.0, "states_at_fermi_level_with_spin_orbit_per_eV_per_atom": 0.55, "dimensions_of_bonding": 3, "is_polar": false, "nearest_neighbours_Å": {"Au–Au": 2.93, "Ca–Au": 2.99, "Mg–Au": 2.99}, "neighbours": {"Ca": "6 Au (2 at 2.99 and 4 at 3.13 Å) and 4 Mg at 3.53 Å", "Mg": "4 Au at 2.99 Å and 8 Ca at 3.53 Å [distorted cuboctahedron]", "Au": "1 Au at 2.93 Å, 2 Mg at 2.99 Å and 6 Ca (2 at 2.99 and 4 at 3.13 Å)"}, "shortest_distances_of_other_pairs_Å": {"Ca–Ca": 3.63}, "lowest_mixture_of_other_formulas": [{"formula": "CaMgAu", "space_group": "Pnma", "share_of_atoms": 0.6, "formation_energy_eV_per_atom": -0.685, "structure_is_from": "OQMD"}, {"formula": "CaAu", "space_group": "P2_1/m", "share_of_atoms": 0.4, "formation_energy_eV_per_atom": -0.853, "structure_is_by_analogy": true}], "energy_above_that_mixture_meV_per_atom": 39}, "notes_on_the_results": {"notes": ["The relaxed crystal is itself among the listed phases, one from Alexandria.", "No lower state came from starting with parallel or opposed spins."]}, "run_times": {"relaxation_and_ground_state": ["The learned potential PET-MAD, first guess at the structure, which DFT may not use (10 atoms): 11 s on 4 vCPUs (Intel Xeon).", "r²SCAN single point, 9 runs (10 atoms): from 11 s (192 k-points, light settings) to 36 s (160 k-points, spin-polarised, light settings) on 4 vCPUs, summing to 3.0 min.", "r²SCAN single point, 3 runs (20 atoms, 96 k-points, spin-polarised, light settings): 15 to 21 s each on 16 vCPUs (AMD EPYC), summing to 51 s.", "r²SCAN relaxation (10 atoms, 160 k-points, 4 steps): 5 s on 16 vCPUs (AMD EPYC).", "r²SCAN single point with band energies (10 atoms, 180 k-points, bands at 109 k-points): 9 s on 16 vCPUs (AMD EPYC).", "r²SCAN single point with density of states (10 atoms, 108 k-points, 864-point k-mesh for the density of states): 33 s on 4 vCPUs (Intel Xeon).", "r²SCAN+SOC single point with density of states (10 atoms, 108 k-points, 864-point k-mesh for the density of states): 34 s on 16 vCPUs (Intel Xeon).", "Together these used 42 vCPU-minutes."]}}